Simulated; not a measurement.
{"formula": "Mn3SbO8", "space_group": "P6_3mc", "property": "Bader charges", "method": {"name": "r²SCAN+U (U = 1.7 eV on Mn), with Bader's analysis of the density", "program": "our DFT code", "known_error": "In our tests on over 100 crystals, our DFT code's and VASP's mean charges of an element differed by 0.01 e in the median, and by about 0.3 e at most, in perchlorates, where our DFT code's match a calculation with all the electrons."}, "notes": ["Sites are numbered by element in the order of the structure's list, and are given only where an element's atoms differ by 0.05 e or more.", "A Bader charge is not an oxidation state: in a salt it's usually smaller, and in an alloy it also counts how the atoms share the space.", "Our own script averages the atoms' charges, and gives any maximum of the density on a bond between two like atoms of a non-metal or metalloid to those atoms.", "Electrons between the atoms, as in an electride, count as an atom's unless the density has a maximum there.", "The values leave out spin–orbit coupling.", "The remaining notes are on the crystal's structure and ground state.", "r²SCAN+U can choose the wrong magnetic order, or give one to a crystal that really has none."], "caution": "The crystal's structure or ground state is in some doubt; see the notes after the results.", "structure": {"cell": {"a": 5.798, "c": 9.207}, "sites": [["Mn", "6c", 0.1676, 0.8324, 0], ["Sb", "2b", "1/3", "2/3", 0.277], ["O", "2a", 0, 0, 0.0951], ["O", "2b", "1/3", "2/3", 0.8999], ["O", "6c", 0.1664, 0.8336, 0.3888], ["O", "6c", 0.4814, 0.5186, 0.1269]], "relaxed_in": "r²SCAN+U (U = 1.7 eV on Mn)", "starting_structure": "a calculated one from the Alexandria database"}, "values": {"mean_charges_e": {"Mn": 1.96, "Sb": 3.03, "O": -1.11}, "charges_of_unlike_sites_e": {"O1": -1.03, "O2": -1.04, "O3": -1.18, "O4": -1.1}, "mean_basin_volumes_Å3": {"Mn": 7.1, "Sb": 9.2, "O": 12.9}}, "ground_state": {"method": "r²SCAN+U", "program": "our DFT code", "energy_above_hull_meV_per_atom": 95, "magnetic_order": "ferromagnetic"}, "notes_on_the_results": {"notes": ["The remaining notes are on the crystal's structure and ground state.", "The ground state's Fermi level lies about 0.5 eV above a gap of about 1.4 eV, with 2 electrons between them for every 24 atoms.", "The crystal comes out as a metal with its U, which suits insulators: a U favours moments, and an order of charges or orbitals that would open a gap can be missed."]}, "run_times": {"this_property": ["Our DFT code, r²SCAN+U single point with Bader charges (24 atoms, 486 k-points, spin-polarised): 81 s on 16 vCPUs (AMD EPYC)."]}}